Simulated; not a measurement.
{"formula": "Sr5Al2Bi", "space_group": "I4/mcm", "property": "plasma frequency and Fermi velocity", "method": {"name": "r²SCAN", "program": "The DFT code and BoltzTraP2 26.3.1", "known_error": "In our tests on 28 metals, its plasma frequencies missed the measured ones by 13% in the median and were mostly too high, most of all in the magnets Fe and FeSn, at 1.7 and 2.6 times the measured."}, "notes": ["BoltzTraP2 interpolated the bands from 288 irreducible k-points. The sums over the Fermi surface are at 300 K, without spin–orbit coupling. The plasma frequency is Drude's, unscreened. All electrons are taken to have one mean free path λ, which isn't calculated. Correlations that make electrons heavier are left out.", "These are the figures of the magnetic order that is given, and can change much with that order."], "caution": "The crystal's structure or ground state is in some doubt; see the notes after the results.", "structure": {"cell": {"a": 8.696, "c": 15.819}, "sites": [["Sr", "4c", 0, 0, 0], ["Sr", "16l", 0.1752, 0.6752, 0.1411], ["Al", "8h", 0.3924, 0.8924, 0], ["Bi", "4a", 0, 0, 0.25]], "relaxed_in": "r²SCAN", "starting_structure": "a calculated one from the Alexandria database"}, "values": {"plasma_frequency_eV": 1.62, "rms_fermi_velocity_1e5_m_per_s": 3.03, "resistivity_times_mean_free_path_1e-16_ohm_m2": 64.4, "lowest_plasma_frequency_eV": 1.43, "highest_plasma_frequency_eV": 1.7, "resistivity_times_mean_free_path_along_best_axis_1e-16_ohm_m2": 57.3, "resistivity_times_mean_free_path_along_worst_axis_1e-16_ohm_m2": 85.7, "spin_polarisation_of_current_percent": 1}, "ground_state": {"method": "r²SCAN", "program": "dft", "energy_above_hull_meV_per_atom": 26, "magnetic_order": "ferromagnetic", "kind_of_order_is_decided_in_this_method": false}, "notes_on_the_results": {"notes": ["The plasma frequency is 1.70 eV in the ab plane and 1.43 along c, with a root mean square of 1.62.", "The resistivity times λ is 57.3 × 10⁻¹⁶ Ω m² in the ab plane and 85.7 along c, with a harmonic mean of 64.4.", "The mean plasma frequency is 1.15 eV for the majority spin and 1.14 eV for the minority spin, which add in squares. In these sums the two spins have 0.30 and 0.11 states per eV and atom, with root-mean-square velocities of 2.50 and 4.19 × 10⁵ m/s. With one relaxation time, the current's spin polarisation is 1%, in favour of the majority spin.", "The remaining notes are on the crystal's structure and ground state.", "The magnetic order is undecided, since the lowest states are too close to rank with confidence. DFT often gives a metal weak moments that the real one lacks, so this one's may not be real."]}, "run_times": {"this_property": ["r²SCAN single point with band energies, 7 runs (16 atoms, 144 k-points, spin-polarised): from 16 s (bands at 20 k-points) to 90 s (bands at 320 k-points) on 16 vCPUs (AMD EPYC), summing to 6.7 min.", "BoltzTraP2, band interpolation and Boltzmann transport, 4 runs (16 atoms): from 3 s (14 bands, 20 irreducible k-points) to 4 s (15 bands, 288 irreducible k-points) on 4 vCPUs (AMD EPYC), summing to 13 s.", "Together these used 1.8 vCPU-hours."]}}